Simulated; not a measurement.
{"formula": "CsAgHfTe3", "space_group": "P2_1/m", "property": "point defect", "of": {"defect": "F on Te's site", "site": ["Te", "2e", 0.7472, 0.25, 0.4348]}, "method": {"name": "HSE06 supercell at one k-point, with the atoms held where r²SCAN+rVV10 left them after a search in PBEsol, and corrected for its size", "program": "VASP 6.6.1, with our DFT code for the band gap and the permittivities, and pydefect 0.10.1 for the correction"}, "notes": ["Only the nearest neighbours are listed, so longer bonds may be left out.", "A shallow level's depth isn't the hybrid's own, since the model takes its mass and permittivity from the study in r²SCAN.", "The remaining notes are on the crystal's structure and ground state.", "r²SCAN+rVV10 puts Cu's and Ag's filled d levels too high, so such a compound's gap is typically 0.6 to 1.1 eV too narrow, and can close.", "With spin–orbit coupling a gap in r²SCAN+rVV10 is usually too narrow, so it needn't be nearer the real one than the gap without."], "structure": {"cell": {"a": 9.495, "b": 4.231, "c": 10.968, "beta": 113.51}, "sites": [["Cs", "2e", 0.2496, 0.25, 0.2774], ["Ag", "2e", 0.0723, 0.25, 0.6004], ["Hf", "2e", 0.6935, 0.25, 0.1632], ["Te", "2e", 0.1119, 0.25, 0.8663], ["Te", "2e", 0.5338, 0.25, 0.8705], ["Te", "2e", 0.7472, 0.25, 0.4348]], "relaxed_in": "r²SCAN+rVV10", "starting_structure": "a calculated one, made by putting other elements into a structure from the Materials Project or the Crystallography Open Database and relaxing it with the learned potential PET-OMat"}, "values": {"host_band_gap_eV": 0.77, "stable_charges": [1, 0], "transition_levels": [{"charges": "+1/0", "above_valence_band_eV": 0.73, "below_conduction_band_eV": 0.05, "kind": "shallow donor"}]}, "ground_state": {"method": "r²SCAN+rVV10", "program": "our DFT code", "energy_above_hull_meV_per_atom": 0, "magnetic_order": "none"}, "notes_on_the_results": {"notes": ["Charges from +1 to −1 were calculated, in a supercell of 48 atoms whose images lie 11.3 Å apart. There, at one mean-value k-point, away from Γ, VASP relaxed eleven defect structures with PBEsol, and then, with r²SCAN+rVV10, the best at each charge that the defect held. A relaxation stops, often at its first step in the second functional, once it is predicted to gain under 4 meV more in the first or 8 meV in the second, and that gain is counted. One that runs out of steps may have up to 50 meV left. The size correction (after Kumagai and Oba) uses a static permittivity of 8 to 24 by axis, from our DFT code's perturbation theory with r²SCAN. That functional gives this crystal a direct gap of only 0.49 eV, so the permittivity is a rough one, from a coarse k-mesh that avoids the points of high symmetry. Of three sites it is on the one that is lowest at a charge of +1, by 0.06 and 0.53 eV in PBEsol. Its other charges were started only there, and on another site its levels may differ.", "VASP then ran HSE06 on three of the defect's structures and on the perfect cell, with the atoms held. Those are the states that were stable in r²SCAN or might become so, and the hybrid hasn't tested any other charge. The valence-band top is the perfect cell's highest level, moved by r²SCAN's step from its k-point to the true top, and the gap of 0.8 eV is HSE06's by our DFT code. These values leave out spin–orbit coupling, which narrows the ground state's gap by 0.13 eV.", "As the Fermi level rises through the gap, the defect's charge goes from +1 to 0. (+1/0) is shallow: no deeper state of its electron was found, and a hydrogen-like model with a calculated band mass of 0.6 free-electron masses binds it by roughly 0.046 eV. No negative state was found to be stable in the gap (though the crossing (+1/−1) lies only 0.10 eV inside the conduction band).", "Counting from the valence-band top, the study from r²SCAN+rVV10's energies, in the same gap, has (+1/−1) at 0.69 eV.", "At a charge of +1, it has 1 Hf at 1.93 Å and 2 Ag at 3.02 Å, where Te had 1 Hf at 2.81 Å, 3 Ag at 2.84 to 2.89 Å and 2 Cs at 3.79 Å (of which 2 Cs are now 4.64 to 4.68 Å away and 1 Ag is now 3.47 Å away), and lies 1.1 Å off the site."], "on_the_method": {"known_error": "Twenty donors' levels were 0.13 eV from measured ones on average, but the eight deeper than 0.1 eV were 0.3 off and the worst 1.2."}}, "run_times": {"this_property": ["Our DFT code, r²SCAN single point (12 atoms, 24 k-points): 13 s on 4 vCPUs (Intel Xeon).", "Our DFT code, r²SCAN single point (12 atoms, 120 k-points): 12 s on 16 vCPUs (Intel Xeon).", "Our DFT code, r²SCAN single point with band energies (12 atoms, 60 k-points, bands at 118 k-points): 37 s on 16 vCPUs (Intel Xeon).", "Our DFT code, r²SCAN single point with band energies, 2 runs (12 atoms): 26 s (48 k-points, bands at 4 k-points) and 41 s (60 k-points, bands at 21 k-points) on 4 vCPUs (Intel Xeon).", "Our DFT code, HSE06 single point, 2 runs (12 atoms, 48 k-points): 2.1 to 2.3 min each on 32 vCPUs (Intel Xeon).", "Our DFT code, r²SCAN DFPT permittivity and Born charges with their ground state (12 atoms, 30 k-points): 3.0 min on 16 vCPUs (AMD EPYC).", "Our DFT code, r²SCAN DFPT Γ-point phonons with their ground state (12 atoms, 30 k-points): 29 min on 16 vCPUs (Intel Xeon).", "pydefect, finite-size charge corrections, 12 runs: 2 to 4 s each on 4 vCPUs (Intel Xeon), summing to 29 s.", "Its runs, timed or not, include those on the perfect crystal, and the semilocal search for the defect's structures."]}}